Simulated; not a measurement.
{"formula": "Rb2K2RhO4", "space_group": "C2/m", "property": "magnetocrystalline anisotropy and orbital moments", "method": {"name": "r²SCAN with spin–orbit coupling, in the projected form, by second variation, and then self-consistently", "program": "dft", "known_error": "Our tests hardly cover such a crystal, and so don't give its error. r²SCAN has no unique form for spins that can tilt. On 60 random magnets with small cells, in the DFT code but with older PAW data and coarser k-meshes, the spin–orbit part in its multicollinear form, which we trust less, differed from the projected form's by a median of 21%, and had the other sign for 6."}, "notes": ["These values belong to the calculated collinear order, which may well not be the real one, and another order would have others.", "In the calculated order, spins are opposed in half of the Rh–Rh pairs at 5.55 Å and in half at 6.38 Å. The real crystal's pattern can be another.", "With 4d and 5d ions we have set three insulators against measurements, whose sizes are uncertain by a factor of two or three. For SrRu₂O₆ and NaOsO₃ r²SCAN gave the measured easy axis, but a smaller size, by up to about five times, or fifteen with canting left out. For (NH₄)₂ReF₆, with rubidium standing in for its ammonium, it gave about twice the size that a powder's susceptibility suggests, and the other sign.", "The anisotropy is for 0 K, and includes the dipolar energy. We haven't tested the orbital moments against measurements.", "The remaining notes are on the crystal's structure and ground state.", "r²SCAN can choose the wrong magnetic order, or give one to a crystal that really has none."], "caution": "Some of these results are doubtful; see the notes after them.", "structure": {"cell": {"a": 9.072, "b": 6.382, "c": 6.383, "beta": 103.23}, "sites": [["Rb", "4i", 0.1898, 0, 0.5879], ["K", "4i", 0.3726, 0, 0.1241], ["Rh", "2a", 0, 0, 0], ["O", "8j", 0.1008, 0.2114, 0.1928]], "relaxed_in": "r²SCAN", "starting_structure": "a calculated one, made by putting other elements into a structure from the Materials Project or the Crystallography Open Database and relaxing it with the learned potential PET-OMat"}, "values": {"anisotropy_constant_MJ_per_m3": 1.05, "anisotropy_energy_meV_per_magnetic_atom": 1.2, "easy_axis": "[1 −0.01 −0.80]", "direction_is_clear_of_the_known_error": null, "orbital_moments_μB": {"spins along [1 −0.01 −0.80]": {"Rh": -0.001, "O": 0.01}, "spins along [−0.41 1 −0.83]": {"Rh": 0.088, "O": 0.001}}}, "ground_state": {"method": "r²SCAN", "program": "dft", "energy_above_hull_meV_per_atom": 0, "magnetic_order": "antiferromagnetic"}, "notes_on_the_results": {"notes": ["These values may be far off, even in sign, since it is an insulator whose Rh has 4 of one spin's d orbitals, and 1 of the other's, over 80% full.", "Spin–orbit coupling is added to the collinear state by second variation, and then self-consistently. In r²SCAN the spin moments within atomic spheres are Rh ±1.34, O ±0.29 μB. Without spin–orbit coupling, and on a rough k-mesh, the gap is about 1.2 eV. With the coupling, the narrowest in the self-consistent runs is 1.22 eV.", "The easiest direction comes out as [1 −0.01 −0.80]. Spins along [−0.41 1 −0.83] cost 1.18 meV per magnetic atom more, and along [0.50 0.98 1], the hardest, 1.18. The barrier between the first two is K = 1.05 MJ/m³. The order has less symmetry than the crystal, and this is for the domain whose spins are reversed by the shortest step along [110] and kept by that along [1 −1 0].", "In meV per magnetic atom, the energy along [−0.41 1 −0.83] less that along [1 −0.01 −0.80] is made of +1.22 from spin–orbit coupling in second variation, −0.02 from making it self-consistent and −0.02 from the dipolar fields between the atoms (without a sample's shape). Half the change in each element's spin–orbit energy is Rb −0.02, K −0.01, Rh +1.21, O +0.20. That splits what two elements cause together equally between them, and would add up to the first part if second order were exact.", "Orbital moments are means over a site's atoms, projected on orthogonalised (Löwdin) atomic orbitals, in second variation, and positive where parallel to the atom's spin.", "The dipolar part is summed over the spin density of the run without spin–orbit coupling. It leaves out each atom's field on itself, taking an atom to be all the points that lie nearest to it.", "In its projected form, r²SCAN sees the spin density only along the direction that is being tested, so a tilt of the spins away from that direction has no exchange field.", "The finest k-mesh has 192 points, with a smearing of 0.05 eV. The directions are compared by their free energies at that smearing. The PAW data and the cutoff, of 594 eV, are the defaults of the DFT code.", "The remaining notes are on the crystal's structure and ground state.", "Without a U, the gap in r²SCAN of a compound with moments on an open d shell can be several times too narrow.", "The ground state leaves out spin–orbit coupling, which is strong on Rh, and can change or remove the moments, and with them the order and any gap."]}, "run_times": {"this_property": ["r²SCAN single point (18 atoms, 24 k-points, spin-polarised): 10 s on 16 vCPUs (Intel Xeon).", "NumPy and SciPy, dipolar sum over the spin density: 7 s on 16 vCPUs (Intel Xeon).", "r²SCAN single point with force-theorem magnetic anisotropy, continued from the converged state, 2 runs (18 atoms, 24 k-points, spin-polarised): 35 s and 2.0 min (192-point k-mesh for the non-self-consistent bands) on 16 vCPUs (Intel Xeon).", "r²SCAN+SOC single point, 6 runs (18 atoms, 192 k-points, non-collinear): 5.3 to 5.8 min each on 16 vCPUs (Intel Xeon), summing to 34 min.", "Together these used 9.8 vCPU-hours."]}}